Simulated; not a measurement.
{"formula": "MgZrN2", "space_group": "R-3m", "property": "self-trapping of a carrier as a small polaron", "of": {"carrier": "hole"}, "method": {"name": "r²SCAN supercell at one k-point, searched from several distortions in PBEsol, with the carrier's self-interaction avoided by taking its energy from an orbital of the distorted, neutral cell and its forces from a run with a twentieth of it", "program": "VASP 6.6.1, with our DFT code for the permittivities", "known_error": "In 34 cases in oxides and halides, of which only three were free holes, it agreed with measurement on whether a carrier traps itself."}, "notes": ["A starting distortion around a single atom was calculated for N, and for no other element.", "The remaining notes are on the crystal's structure and ground state.", "The gap in r²SCAN is typically 20 to 30% too narrow, by our tests."], "caution": "The crystal's structure or ground state is in some doubt; see the notes after the results.", "values": {"trapping_energy_eV": 0.0}, "structure": {"cell": {"a": 3.214, "c": 15.383}, "sites": [["Mg", "3a", 0, 0, 0], ["Zr", "3b", 0, 0, 0.5], ["N", "6c", 0, 0, 0.2461]], "relaxed_in": "r²SCAN", "starting_structure": "a calculated one from the Alexandria database"}, "ground_state": {"method": "r²SCAN", "program": "our DFT code", "energy_above_hull_meV_per_atom": 11, "magnetic_order": "none"}, "notes_on_the_results": {"notes": ["The supercell has 60 atoms, and its images lie 9.6 Å apart. In that cell, at one mean-value k-point, away from Γ, VASP relaxed one starting distortion with PBEsol, in which it never bound the hole, and then that one with r²SCAN. In r²SCAN, at that k-point, the undistorted cell's highest filled orbital is 93% on N, counting only what lies within spheres about the atoms.", "No self-trapped hole was found. From the likeliest starting structure it spread too far to count as localised in both functionals, even when the forces that it exerts on the atoms were artificially increased. So the trapping energy is given as 0. A large polaron, wider than the cell, isn't ruled out.", "The remaining notes are on the crystal's structure and ground state.", "The crystal lies 11 meV per atom above another structure of this formula, one from the Materials Project in space group I4_1/amd."]}, "run_times": {"this_property": ["Our DFT code, r²SCAN single point (4 atoms, 196 k-points): 5 s on 4 vCPUs (AMD EPYC).", "Our DFT code, r²SCAN DFPT Γ-point phonons, permittivity and Born charges with their ground state (4 atoms, 338 k-points, further k-points of its own for the field's response): 26 s on 4 vCPUs (AMD EPYC).", "pydefect, finite-size charge corrections, 2 runs: 2 s each on 4 vCPUs (Intel Xeon)."]}}